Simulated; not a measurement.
{"formula": "Ga3AlO6", "space_group": "R-3", "property": "orbital make-up of the electronic states", "method": {"name": "r²SCAN, with Löwdin's projections of the states", "program": "our DFT code", "known_error": "In our tests on 61 crystals, our DFT code and VASP agreed within 0.05 eV on a centre and 1 point on a share nine times in ten, but another choice of orbitals often changes a share by 10 to 60% of itself, and typically moves a centre by 0.1 eV, or by 0.3 for an early metal's d and 0.7 for a metal's p."}, "notes": ["Our DFT code projects the states on free atoms' orbitals, made orthogonal by Löwdin's method, and our own script averages over energy, so counts and shares are approximate.", "A shell's centre is the mean energy of the middle 80% of its filled states, over all its element's atoms, and its marks are the means around their 10% and 90% points. Its count includes its share of the bonds, so a formally empty shell has one too.", "What a shell has below the lowest energy that is counted, as in the 2s bands of N, O and F, is left out, so its count can be short.", "Energies are from the valence-band top, and states are counted down to −12 eV, or −17 for Ga 4s. A shell may have gaps between its marks, so its centre is a mean and needn't be a level. Weight in a distant band can pull a mark far out, and the centre too.", "The shares of the highest filled and the lowest empty state are means over any states that are degenerate with them. Those within 0.3 eV can differ, since a flatter band nearby can outweigh that state.", "The remaining notes are on the crystal's structure and ground state.", "The gap in r²SCAN is typically 20 to 30% too narrow, by our tests."], "caution": "Some of these results are doubtful; see the notes after them.", "values": {"filled_shells": {"Ga 4s": {"electrons_per_atom": 0.5, "centre_eV": -5.57, "lower_mark_eV": -6.7, "upper_mark_eV": -2.6}, "Ga 4p": {"electrons_per_atom": 0.7, "centre_eV": -3.49, "lower_mark_eV": -5.7, "upper_mark_eV": -1.3}, "Al 3p": {"electrons_per_atom": 0.6, "centre_eV": -3.4, "lower_mark_eV": -5.7, "upper_mark_eV": -1.4}, "O 2p": {"electrons_per_atom": 5.0, "centre_eV": -2.32, "lower_mark_eV": -5.6, "upper_mark_eV": -0.4}}, "shares_within_0.3_eV_of_the_valence_band_top_percent": {"O 2p": 96, "Ga 4p": 1, "the rest": 3}, "shares_within_0.3_eV_of_the_conduction_band_bottom_percent": {"Ga 4s": 49, "O 2p": 6, "Ga 4p": 2, "Al 3p": 1, "the rest": 42}, "shares_of_the_highest_filled_state_percent": {"O 2p": 97, "the rest": 2}, "shares_of_the_lowest_empty_state_percent": {"Ga 4s": 52, "O 2p": 3, "the rest": 45}}, "structure": {"cell": {"a": 4.929, "c": 26.675}, "sites": [["Ga", "6c", 0, 0, 0.0737], ["Ga", "6c", 0, 0, 0.1784], ["Ga", "6c", 0, 0, 0.3213], ["Al", "6c", 0, 0, 0.4258], ["O", "18f", 0.001, 0.2994, 0.3759], ["O", "18f", 0.0109, 0.6955, 0.1246]], "relaxed_in": "r²SCAN", "starting_structure": "an ordered model of a disordered alloy, made by putting other elements into a structure from the Materials Project or the Crystallography Open Database and relaxing it with the learned potential PET-OMat"}, "ground_state": {"method": "r²SCAN", "program": "our DFT code", "energy_above_hull_meV_per_atom": 21, "magnetic_order": "none"}, "notes_on_the_results": {"notes": ["The rest of the states lies in shells that aren't named, such as most elements' outer s, or in no orbital, as between the atoms. At the conduction-band bottom it is so large that the named shells are a poor description."]}, "run_times": {"this_property": ["Our DFT code, r²SCAN single point with density of states (20 atoms, 6×6×6 k-mesh, 13×13×13 k-mesh for the density of states): 28 s on 16 vCPUs (AMD EPYC)."]}}